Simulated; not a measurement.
{"formula": "CeNiC2", "space_group": "Amm2", "property": "relaxed structure and ground state", "method": {"name": "BLYP", "program": "dft", "in_general": "The crystal is relaxed with density functional theory in a plane-wave PAW code, using BLYP, a GGA functional, with spin. DFT starts from a learned potential's guess (PET-MAD or PET-OMat) where that lies near the starting structure, and from the starting structure too where the guess goes far. A few collinear magnetic orders are tried wherever a moment survives, and the relaxation keeps the starting symmetry unless such an order lowers it. All this is at 0 K, for perfectly ordered crystals, without zero-point energy, spin–orbit coupling, a Hubbard U or long-range dispersion forces."}, "notes": ["Ce's 4f electrons are in the valence. Functionals often place such levels poorly, and we haven't tested BLYP on them."], "structure": {"cell": {"a": 3.94, "b": 4.585, "c": 6.163}, "sites": [["Ce", "2a", 0, 0, 0], ["Ni", "2b", 0.5, 0, 0.3903], ["C", "4e", 0.5, 0.1494, 0.7034]], "relaxed_in": "BLYP", "starting_structure": "a calculated one from the Materials Project", "before_relaxation": {"space_group": "Amm2", "cell": {"a": 3.863, "b": 4.509, "c": 6.059}, "sites": [["Ce", "2a", 0, 0, 0], ["Ni", "2b", 0.5, 0, 0.3945], ["C", "4e", 0.5, 0.1526, 0.7037]]}}, "values": {"volume_Å3_per_atom": 13.92, "density_g_per_cm3": 6.65, "formation_energy_eV_per_atom": -0.25, "band_gap_eV": 0.0, "magnetic_order": "antiferromagnetic", "net_spin_moment_μB_per_formula_unit": 0.0, "largest_atomic_spin_moment_μB": 0.68}, "notes_on_the_results": {"notes": ["Relaxed CeNiC₂: space group Amm2, 4 atoms in the primitive cell, 13.92 Å³ per atom, 6.65 g/cm³", "Neighbours: Ce has 8 C (4 at 2.77 and 4 at 2.84 Å), 6 Ni (4 at 3.10 and 2 at 3.11 Å) and 6 Ce (4 at 3.84 and 2 at 3.94 Å). Ni has 4 C (2 at 1.98 and 2 at 2.05 Å) and 6 Ce (4 at 3.10 and 2 at 3.11 Å). C has 1 C at 1.37 Å, 2 Ni at 1.98 and 2.05 Å and 4 Ce (2 at 2.77 and 2 at 2.84 Å). The shortest Ni–Ni distance is 3.84 Å.", "Formation energy: −0.250 eV per atom, from fcc Ce (space group Fm-3m), ferromagnetic fcc Ni (space group Fm-3m) and graphite (space group P6_3/mmc).", "Magnetism: antiferromagnetic, with no net moment. Spins are opposed in all of the Ce–Ce pairs at 3.84 Å and in all at 3.94 Å. The spins form alternating (102) layers, 2.4 Å apart. The moments within atomic spheres, whose radii are about 0.4 of each atom's shortest bond and so grow with it, are Ce ±0.68 μB.", "This is the lowest state found from ten collinear starts. On the structure relaxed from parallel spins, rougher runs with fewer k-points give the states these energies in meV per Ce, by the share of Ce–Ce pairs that are opposed: this order (all at 3.84 Å, all at 3.94 Å and none at 6.16 Å), −12.1; none at 3.84 Å, all at 3.94 Å and none at 6.16 Å, −5.4; half at 3.84 Å, all at 3.94 Å and none at 6.16 Å, −4.8; all at 3.84 Å, none at 3.94 Å and none at 6.16 Å, −4.6; parallel, 0. With each relaxed and with the full k-points, this state lies 12.5 meV per Ce below parallel spins. The list leaves out further states, from −2.1 up.", "Band gap (BLYP): none, so it is a metal. The density of states at the Fermi level, averaged over about 0.1 eV, is 1.41 per eV per atom."]}, "run_times": {"this_calculation": ["BLYP single point, 11 runs: from 5 s (4 atoms, 576 k-points, light settings) to 2.9 min (16 atoms, 144 k-points, spin-polarised, light settings) on 4 vCPUs, summing to 11 min.", "BLYP single point (8 atoms, 2,025 k-points, spin-polarised): 2.8 min on 16 vCPUs (Intel Xeon).", "BLYP relaxation (4 atoms, 672 k-points, spin-polarised, 10 steps): 2.3 min on 4 vCPUs (AMD EPYC).", "BLYP relaxation, 3 runs (spin-polarised): from 2.1 min (4 atoms, 4,032 k-points, 4 steps) to 2.4 min (8 atoms, 360 k-points, 6 steps) on 16 vCPUs (Intel Xeon), summing to 6.6 min.", "BLYP single point with band energies (8 atoms, 2,025 k-points, bands at 348 k-points, spin-polarised): 2.7 min on 16 vCPUs (Intel Xeon).", "Together these used 4.1 vCPU-hours."]}}